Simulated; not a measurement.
{"formula": "Mg2Sn", "space_group": "Fm-3m", "property": "the elastic constants, and the bulk, shear and Young's moduli", "method": {"name": "small strains, starting from the crystal as relaxed in optB86b-vdW", "program": "VASP 6.6.1", "run_in": "optB86b-vdW", "as_run": ["VASP strained the relaxed crystal, in optB86b-vdW."], "in_general": "The cell is strained slightly along each independent direction, its atoms are relaxed, and the elastic constants are read from the stresses, in the ground state's own method and magnetic order. The moduli are Hill's means for a dense polycrystal at 0 K. They say how a perfect crystal gives at first, and nothing of when it yields or breaks. Our DFT code, VASP or ABINIT gives the forces and stresses, and our own scripts fit the constants to them. Outside our DFT code they also relax the atoms, and they correct VASP's stress for its cutoff."}, "notes": ["VASP strained the relaxed crystal, in optB86b-vdW."], "values": {"bulk_modulus_in_GPa": 43, "shear_modulus_in_GPa": 30, "Young's_modulus_in_GPa": 73}, "structure": {"cell": {"a": 6.77}, "sites": [["Mg", "8c", 0.25, 0.25, 0.25], ["Sn", "4a", 0, 0, 0]], "relaxed_in": "optB86b-vdW", "starting_structure": "a measured one from the Crystallography Open Database"}, "notes_on_the_results": {"notes": ["Elastic constants in GPa (atoms relaxed under strains of about 2%): C₁₁ = 76.2, C₁₂ = 25.8, C₄₄ = 33.4.", "A polycrystal, by Hill's mean: bulk modulus 42.6 GPa, shear modulus 29.8 GPa, Young's modulus 72.6 GPa, Poisson's ratio 0.22."]}, "run_times": {"this_calculation": ["The learned potential PET-OMat, finite-difference Hessian to precondition DFT's relaxation, 2 runs (3 atoms): 10 to 11 s each on 4 vCPUs (AMD EPYC).", "VASP, optB86b-vdW relaxation in a fixed cell for the elastic constants, 2 runs (3 atoms, 16×16×16 k-mesh): 3.5 min (2 steps) and 5.8 min (3 steps) on 16 vCPUs (AMD EPYC).", "Together these used 2.5 vCPU-hours."]}}